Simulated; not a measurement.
{"series": "Guests in place of Ni at the coincidence interface of NiAl(110) with bcc Ta(110)", "what_changes": "the guest", "about": "These values are gathered from the members' own records, and the series may have further members that aren't given here. A pair of members is compared in the methods that have both. The methods disagree on it if two put it in opposite orders, each by more than any stated margin, and it's otherwise too close to tell if one is within that margin. Signs are counted likewise. A percentage is null where the mean size is within the margin. Agreement between methods doesn't show that they're right.", "quantities": [{"quantity": "segregation energy, in eV: the guest's lowest form at the interface less its lowest in the bulk, so negative where it's bound", "methods_and_checks": [{"for": ["Al in place of Ni", "Si in place of Ni", "P in place of Ni", "S in place of Ni", "Cl in place of Ni", "Ti in place of Ni", "Cu in place of Ni", "Ru in place of Ni"], "about": "r²SCAN relaxations, from a learned potential's search, with the other methods as single points on those structures, scaled to their own lattices. They're at 0 K, with one guest in a small periodic cell. A guest is kept to its named sort of site, in the bulk too, though it may prefer another. In our tests on 6 cases at interfaces, twice the area moved the lowest segregation energy by 0.04 eV on average (8% of the mean size, and at most 0.11 eV), and the change in the work of separation by 0.07 eV on average (8% of the mean size, and at most 0.18 eV). Harder searches on other potentials found a form over 0.05 eV lower, in the bulk or at the interface, in none of 20 random cases, and on the faces in 4 of 20. None of those tests had a compound wire or SiO2. Too few measurements could be compared to pass or fail our segregation energies at interfaces. Against the only one, a loosely measured enthalpy at Al's interface with Al₂O₃, r²SCAN bound the guest too weakly, by 57% of the measured size."}, {"for": ["Mn in place of Ni"], "about": "r²SCAN relaxations, from a learned potential's search, with the other methods as single points on those structures, scaled to their own lattices. They're at 0 K, with one guest in a small periodic cell. A guest is kept to its named sort of site, in the bulk too, though it may prefer another. In our tests on 6 cases at interfaces, twice the area moved the lowest segregation energy by 0.04 eV on average (8% of the mean size, and at most 0.11 eV), and the change in the work of separation by 0.07 eV on average (8% of the mean size, and at most 0.18 eV). Harder searches on other potentials found a form over 0.05 eV lower, in the bulk or at the interface, in none of 20 random cases, and on the faces in 4 of 20. None of those tests had a compound wire or SiO2. Too few measurements could be compared to pass or fail our segregation energies at interfaces. Against the only one, a loosely measured enthalpy at Al's interface with Al₂O₃, r²SCAN bound the guest too weakly, by 57% of the measured size."}, {"for": ["Mo in place of Ni", "Ta in place of Ni", "W in place of Ni"], "about": "r²SCAN relaxations, from a learned potential's search, with the other methods as single points on those structures, scaled to their own lattices. They're at 0 K, with one guest in a small periodic cell. A guest is kept to its named sort of site, in the bulk too, though it may prefer another. In our tests on 6 cases at interfaces, twice the area moved the lowest segregation energy by 0.04 eV on average (8% of the mean size, and at most 0.11 eV), and the change in the work of separation by 0.07 eV on average (8% of the mean size, and at most 0.18 eV). Harder searches on other potentials found a form over 0.05 eV lower, in the bulk or at the interface, in none of 20 random cases, and on the faces in 4 of 20. None of those tests had a compound wire or SiO2. The perfect crystal's energy, from which a segregation energy counts, is corrected to a cell of 432 sites, by r²SCAN's change there, in every method. Too few measurements could be compared to pass or fail our segregation energies at interfaces. Against the only one, a loosely measured enthalpy at Al's interface with Al₂O₃, r²SCAN bound the guest too weakly, by 57% of the measured size."}], "members": [{"member": "Al in place of Ni", "r²SCAN": -0.43, "PBEsol": -0.51, "RPBE": -0.47}, {"member": "Si in place of Ni", "note": "A form at the interface that relaxed about 0.4 eV lower isn't counted, since in it the materials mixed.", "r²SCAN": -1.21, "PBEsol": -1.22, "RPBE": -1.19}, {"member": "P in place of Ni", "r²SCAN": -2.33, "PBEsol": -2.18, "RPBE": -2.09}, {"member": "S in place of Ni", "r²SCAN": -2.48, "PBEsol": -2.3, "RPBE": -2.11}, {"member": "Cl in place of Ni", "r²SCAN": -1.71, "PBEsol": -1.68, "RPBE": -1.48}, {"member": "Ti in place of Ni", "r²SCAN": -0.89, "PBEsol": -0.98, "RPBE": -0.82}, {"member": "Mn in place of Ni", "r²SCAN": -0.45, "PBEsol": -0.5, "RPBE": -0.44}, {"member": "Cu in place of Ni", "r²SCAN": -0.08, "PBEsol": -0.08, "RPBE": -0.08}, {"member": "Mo in place of Ni", "r²SCAN": -0.67, "PBEsol": -0.72, "RPBE": -0.57}, {"member": "Ru in place of Ni", "r²SCAN": -0.17, "PBEsol": -0.18, "RPBE": -0.15}, {"member": "Ta in place of Ni", "r²SCAN": -1.21, "PBEsol": -1.22, "RPBE": -1.04}, {"member": "W in place of Ni", "r²SCAN": -0.86, "PBEsol": -0.89, "RPBE": -0.75}], "agreement": {"margin": 0.05, "PBEsol against r²SCAN": {"on_each_member's_sign": {"agree": 12, "disagree": 0}, "on_each_pair's_order": {"agree": 63, "disagree": 0, "too_close_to_tell": 3}, "mean_difference": 0.0025, "mean_absolute_difference_as_percent_of_the_mean_size": 5.5, "mean_absolute_difference_in_changes_between_members_as_percent_of_their_mean_size": 9.8}, "RPBE against r²SCAN": {"on_each_member's_sign": {"agree": 12, "disagree": 0}, "on_each_pair's_order": {"agree": 62, "disagree": 0, "too_close_to_tell": 4}, "mean_difference": 0.108, "mean_absolute_difference_as_percent_of_the_mean_size": 11.0, "mean_absolute_difference_in_changes_between_members_as_percent_of_their_mean_size": 15.4}}}, {"quantity": "change in the ideal work of separation, in eV for each guest, when the interface is parted into two free faces, with the guest on the face of the wire", "methods_and_checks": [{"for": ["Al in place of Ni", "Si in place of Ni", "S in place of Ni", "Cl in place of Ni", "Ti in place of Ni", "Cu in place of Ni", "Mo in place of Ni", "Ru in place of Ni", "W in place of Ni"], "about": "r²SCAN relaxations, from a learned potential's search, with the other methods as single points on those structures, scaled to their own lattices. They're at 0 K, with one guest in a small periodic cell. A guest is kept to its named sort of site, in the bulk too, though it may prefer another. In our tests on 6 cases at interfaces, twice the area moved the lowest segregation energy by 0.04 eV on average (8% of the mean size, and at most 0.11 eV), and the change in the work of separation by 0.07 eV on average (8% of the mean size, and at most 0.18 eV). Harder searches on other potentials found a form over 0.05 eV lower, in the bulk or at the interface, in none of 20 random cases, and on the faces in 4 of 20. None of those tests had a compound wire or SiO2. This sort missed its lab check, of the sign of a guest's effect on adhesion. With the guest in the lowest form that counted on either face, r²SCAN (in some cases r²SCAN+rVV10) had the right sign in 12 of 13 cases where it lowers a measured adhesion, and in 6 of 11 where it raises one (3 of 11 before we found values on oxides' faces unsound, and stopped counting them). With the guest kept on the wire's face those were 9 of 13 and 9 of 11. Most of the measurements are loose, and a bare face can be far more reactive than a real one."}, {"for": ["Mn in place of Ni"], "about": "r²SCAN relaxations, from a learned potential's search, with the other methods as single points on those structures, scaled to their own lattices. They're at 0 K, with one guest in a small periodic cell. A guest is kept to its named sort of site, in the bulk too, though it may prefer another. In our tests on 6 cases at interfaces, twice the area moved the lowest segregation energy by 0.04 eV on average (8% of the mean size, and at most 0.11 eV), and the change in the work of separation by 0.07 eV on average (8% of the mean size, and at most 0.18 eV). Harder searches on other potentials found a form over 0.05 eV lower, in the bulk or at the interface, in none of 20 random cases, and on the faces in 4 of 20. None of those tests had a compound wire or SiO2. This sort missed its lab check, of the sign of a guest's effect on adhesion. With the guest in the lowest form that counted on either face, r²SCAN (in some cases r²SCAN+rVV10) had the right sign in 12 of 13 cases where it lowers a measured adhesion, and in 6 of 11 where it raises one (3 of 11 before we found values on oxides' faces unsound, and stopped counting them). With the guest kept on the wire's face those were 9 of 13 and 9 of 11. Most of the measurements are loose, and a bare face can be far more reactive than a real one."}], "members": [{"member": "Al in place of Ni", "note": "The clean NiAl parts more easily within itself, so this isn't where the joint would break, and its own atoms may also gain by staying on the other face.", "r²SCAN": -0.76, "PBEsol": -0.69, "RPBE": -0.59}, {"member": "Si in place of Ni", "note": "A form at the interface that relaxed about 0.4 eV lower isn't counted, since in it the materials mixed. The clean NiAl parts more easily within itself, so this isn't where the joint would break, and its own atoms may also gain by staying on the other face.", "r²SCAN": -0.17, "PBEsol": -0.07, "RPBE": 0.01}, {"member": "S in place of Ni", "note": "The clean NiAl parts more easily within itself, so this isn't where the joint would break, and its own atoms may also gain by staying on the other face.", "r²SCAN": -1.05, "PBEsol": -0.72, "RPBE": -0.97}, {"member": "Cl in place of Ni", "note": "The clean NiAl parts more easily within itself, so this isn't where the joint would break, and its own atoms may also gain by staying on the other face.", "r²SCAN": -3.23, "PBEsol": -2.61, "RPBE": -2.9}, {"member": "Ti in place of Ni", "note": "The clean NiAl parts more easily within itself, so this isn't where the joint would break, and its own atoms may also gain by staying on the other face.", "r²SCAN": -0.06, "PBEsol": 0.18, "RPBE": 0.1}, {"member": "Mn in place of Ni", "note": "The clean NiAl parts more easily within itself, so this isn't where the joint would break, and its own atoms may also gain by staying on the other face.", "r²SCAN": -0.16, "PBEsol": 0.39, "RPBE": 0.14}, {"member": "Cu in place of Ni", "note": "The clean NiAl parts more easily within itself, so this isn't where the joint would break, and its own atoms may also gain by staying on the other face.", "r²SCAN": -0.29, "PBEsol": -0.28, "RPBE": -0.28}, {"member": "Mo in place of Ni", "note": "The clean NiAl parts more easily within itself, so this isn't where the joint would break, and its own atoms may also gain by staying on the other face.", "r²SCAN": 0.57, "PBEsol": 0.7, "RPBE": 0.6}, {"member": "Ru in place of Ni", "note": "The clean NiAl parts more easily within itself, so this isn't where the joint would break, and its own atoms may also gain by staying on the other face.", "r²SCAN": 0.23, "PBEsol": 0.24, "RPBE": 0.23}, {"member": "W in place of Ni", "note": "The clean NiAl parts more easily within itself, so this isn't where the joint would break, and its own atoms may also gain by staying on the other face.", "r²SCAN": 0.76, "PBEsol": 0.85, "RPBE": 0.76}], "agreement": {"margin": 0.05, "PBEsol against r²SCAN": {"on_each_member's_sign": {"agree": 8, "disagree": 2}, "on_each_pair's_order": {"agree": 41, "disagree": 2, "too_close_to_tell": 2}, "mean_difference": 0.215, "mean_absolute_difference_as_percent_of_the_mean_size": 29.5, "mean_absolute_difference_in_changes_between_members_as_percent_of_their_mean_size": 20.9}, "RPBE against r²SCAN": {"on_each_member's_sign": {"agree": 7, "disagree": 2, "too_close_to_tell": 1}, "on_each_pair's_order": {"agree": 43, "disagree": 0, "too_close_to_tell": 2}, "mean_difference": 0.126, "mean_absolute_difference_as_percent_of_the_mean_size": 17.3, "mean_absolute_difference_in_changes_between_members_as_percent_of_their_mean_size": 12.1}}}, {"quantity": "change in the ideal work of separation, in eV for each guest, when the interface is parted into two free faces, with the guest on the face of the other material", "methods_and_checks": [{"for": ["Al in place of Ni", "Si in place of Ni", "S in place of Ni", "Cl in place of Ni", "Ti in place of Ni", "Cu in place of Ni", "Mo in place of Ni", "Ru in place of Ni", "W in place of Ni"], "about": "r²SCAN relaxations, from a learned potential's search, with the other methods as single points on those structures, scaled to their own lattices. They're at 0 K, with one guest in a small periodic cell. A guest is kept to its named sort of site, in the bulk too, though it may prefer another. In our tests on 6 cases at interfaces, twice the area moved the lowest segregation energy by 0.04 eV on average (8% of the mean size, and at most 0.11 eV), and the change in the work of separation by 0.07 eV on average (8% of the mean size, and at most 0.18 eV). Harder searches on other potentials found a form over 0.05 eV lower, in the bulk or at the interface, in none of 20 random cases, and on the faces in 4 of 20. None of those tests had a compound wire or SiO2. This sort missed its lab check, of the sign of a guest's effect on adhesion. With the guest in the lowest form that counted on either face, r²SCAN (in some cases r²SCAN+rVV10) had the right sign in 12 of 13 cases where it lowers a measured adhesion, and in 6 of 11 where it raises one (3 of 11 before we found values on oxides' faces unsound, and stopped counting them). With the guest kept on the wire's face those were 9 of 13 and 9 of 11. Most of the measurements are loose, and a bare face can be far more reactive than a real one."}, {"for": ["Mn in place of Ni"], "about": "r²SCAN relaxations, from a learned potential's search, with the other methods as single points on those structures, scaled to their own lattices. They're at 0 K, with one guest in a small periodic cell. A guest is kept to its named sort of site, in the bulk too, though it may prefer another. In our tests on 6 cases at interfaces, twice the area moved the lowest segregation energy by 0.04 eV on average (8% of the mean size, and at most 0.11 eV), and the change in the work of separation by 0.07 eV on average (8% of the mean size, and at most 0.18 eV). Harder searches on other potentials found a form over 0.05 eV lower, in the bulk or at the interface, in none of 20 random cases, and on the faces in 4 of 20. None of those tests had a compound wire or SiO2. This sort missed its lab check, of the sign of a guest's effect on adhesion. With the guest in the lowest form that counted on either face, r²SCAN (in some cases r²SCAN+rVV10) had the right sign in 12 of 13 cases where it lowers a measured adhesion, and in 6 of 11 where it raises one (3 of 11 before we found values on oxides' faces unsound, and stopped counting them). With the guest kept on the wire's face those were 9 of 13 and 9 of 11. Most of the measurements are loose, and a bare face can be far more reactive than a real one."}], "members": [{"member": "Al in place of Ni", "note": "The clean NiAl parts more easily within itself, so this isn't where the joint would break, and its own atoms may also gain by staying on the other face.", "r²SCAN": -0.17, "PBEsol": -0.05, "RPBE": -0.02}, {"member": "Si in place of Ni", "note": "A form at the interface that relaxed about 0.4 eV lower isn't counted, since in it the materials mixed. The clean NiAl parts more easily within itself, so this isn't where the joint would break, and its own atoms may also gain by staying on the other face.", "r²SCAN": -0.55, "PBEsol": -0.26, "RPBE": -0.37}, {"member": "S in place of Ni", "note": "The clean NiAl parts more easily within itself, so this isn't where the joint would break, and its own atoms may also gain by staying on the other face.", "r²SCAN": -2.75, "PBEsol": -2.3, "RPBE": -2.54}, {"member": "Cl in place of Ni", "note": "The clean NiAl parts more easily within itself, so this isn't where the joint would break, and its own atoms may also gain by staying on the other face.", "r²SCAN": -4.36, "PBEsol": -3.68, "RPBE": -3.85}, {"member": "Ti in place of Ni", "note": "The clean NiAl parts more easily within itself, so this isn't where the joint would break, and its own atoms may also gain by staying on the other face.", "r²SCAN": 0.5, "PBEsol": 0.91, "RPBE": 0.74}, {"member": "Mn in place of Ni", "note": "The clean NiAl parts more easily within itself, so this isn't where the joint would break, and its own atoms may also gain by staying on the other face.", "r²SCAN": 0.4, "PBEsol": 1.19, "RPBE": 0.72}, {"member": "Cu in place of Ni", "note": "The clean NiAl parts more easily within itself, so this isn't where the joint would break, and its own atoms may also gain by staying on the other face.", "r²SCAN": 0.49, "PBEsol": 0.54, "RPBE": 0.26}, {"member": "Mo in place of Ni", "note": "The clean NiAl parts more easily within itself, so this isn't where the joint would break, and its own atoms may also gain by staying on the other face.", "r²SCAN": 1.11, "PBEsol": 1.37, "RPBE": 1.1}, {"member": "Ru in place of Ni", "note": "The clean NiAl parts more easily within itself, so this isn't where the joint would break, and its own atoms may also gain by staying on the other face.", "r²SCAN": 1.13, "PBEsol": 1.35, "RPBE": 0.98}, {"member": "W in place of Ni", "note": "The clean NiAl parts more easily within itself, so this isn't where the joint would break, and its own atoms may also gain by staying on the other face.", "r²SCAN": 1.26, "PBEsol": 1.46, "RPBE": 1.2}], "agreement": {"margin": 0.05, "PBEsol against r²SCAN": {"on_each_member's_sign": {"agree": 9, "disagree": 0, "too_close_to_tell": 1}, "on_each_pair's_order": {"agree": 41, "disagree": 2, "too_close_to_tell": 2}, "mean_difference": 0.347, "mean_absolute_difference_as_percent_of_the_mean_size": 27.3, "mean_absolute_difference_in_changes_between_members_as_percent_of_their_mean_size": 14.1}, "RPBE against r²SCAN": {"on_each_member's_sign": {"agree": 9, "disagree": 0, "too_close_to_tell": 1}, "on_each_pair's_order": {"agree": 41, "disagree": 1, "too_close_to_tell": 3}, "mean_difference": 0.116, "mean_absolute_difference_as_percent_of_the_mean_size": 16.2, "mean_absolute_difference_in_changes_between_members_as_percent_of_their_mean_size": 13.8}}}]}